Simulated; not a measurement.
{"formula": "TeO2", "space_group": "P4_12_12", "property": "a dopant's or impurity's charge states, levels and formation energy", "of": {"defect": "Au on Te's site"}, "series": ["Guests on Te's site in TeO2 (P4_12_12)", "Au on Te's site in different crystals"], "results": {"r²SCAN": {"method": {"name": "r²SCAN supercell at one k-point, searched from several starting structures in PBEsol, with more supplied afterwards, corrected for its size, and set against HSE06's band edges, with the energies of the states that are stable or nearly so from a larger supercell of 96 atoms", "program": "VASP 6.6.1 for the supercells and the alignment of the band edges, and our DFT code for the host's permittivities, gap in HSE06 and competing phases, with our own scripts for the search, the relaxations and the size correction", "known_error": "As it's run here, against 33 measured levels of 4d and 5d metals on a site (21 in Si or Ge), this method was 0.18 eV off on average, or 14% of the gap (35% at worst), and mostly too high, where guessing mid-gap is 26% off. Any that it didn't find in the gap (5) count as at its edge. That passed our mark. The tests of the method as it's run here weren't blind: the calculation, and our rules for which values count, were refined after results on those cases had been seen, though nothing was fitted to them. Formation energies were checked only for 8 interstitial 3d metals in Si, and were 0.43 eV (16%) from measured ones on average, and mostly too low.", "formation_energies": "They are VASP's, all lowered by 0.08 eV, which is our DFT code's difference from it on single points at a charge of −1, each with its own elements. That is because VASP's PAW files here are lighter."}, "values": {"host_band_gap_in_HSE06_eV": 4.17, "stable_charges": [1, -1, -2, -3, -5], "further_charges_may_be_stable": true, "transition_levels": [{"charges": "+1/-1", "above_valence_band_eV": 1.07, "below_conduction_band_eV": 3.1}, {"charges": "-1/-2", "above_valence_band_eV": 2.31, "below_conduction_band_eV": 1.85}, {"charges": "-2/-3", "above_valence_band_eV": 2.66, "below_conduction_band_eV": 1.51}, {"charges": "-3/-5", "above_valence_band_eV": 3.25, "below_conduction_band_eV": 0.92}], "formation_energy_with_fermi_level_at_valence_band_top_eV": {"+1": 2.39, "0": 3.55, "-1": 4.53, "-2": 6.84, "-3": 9.5, "-4": 13.4, "-5": 15.99}, "formation_energy_with_fermi_level_in_mid_gap_eV": 2.45, "growth_for_these_energies": {"favours_the_defect": "most", "chemical_potentials_from_elements_at_0_K_eV": {"Au": 0.0, "Te": -0.97}, "in_equilibrium_with": ["elemental Au", "O₂ gas at 1000 K and 1 bar"]}, "unpaired_electrons": {"+1": 0, "-1": 0, "-2": 1, "-3": 0, "-5": 0}}, "bader_charges": {"method": "Bader's partition of r²SCAN's density in our DFT code, on VASP's structures and spins, in units of e. They are usually much smaller than formal charges.", "by_the_cell's_charge": {"+1": {"guest": 1.23, "atom_that_it_replaces": 2.48, "nearest_neighbours": [{"element": "O", "count": 4, "mean_charge": -1.04, "in_the_perfect_crystal": -1.24}]}, "−1": {"guest": 1.18, "atom_that_it_replaces": 2.48, "nearest_neighbours": [{"element": "O", "count": 4, "mean_charge": -1.08, "in_the_perfect_crystal": -1.24}]}, "−2": {"guest": 0.9, "atom_that_it_replaces": 2.48, "nearest_neighbours": [{"element": "O", "count": 4, "mean_charge": -1.14, "in_the_perfect_crystal": -1.24}]}, "−3": {"guest": 0.47, "atom_that_it_replaces": 2.48, "nearest_neighbours": [{"element": "O", "count": 2, "mean_charge": -1.15, "in_the_perfect_crystal": -1.24}]}, "−5": {"guest": 0.03, "atom_that_it_replaces": 2.48, "nearest_neighbours": [{"element": "Te", "count": 1, "mean_charge": 1.72, "in_the_perfect_crystal": 2.48}, {"element": "O", "count": 1, "mean_charge": -1.17, "in_the_perfect_crystal": -1.24}]}}}, "second_code": {"method": "Our DFT code repeated the stable states in r²SCAN as single points on VASP's structures and spins, with its own PAW files and its own energies of the elements. It then searched each for a lower electronic state, with the spin free and the atoms held. The structures, the band edges, any change in a larger supercell and any hydrogen-like estimate are taken from the first calculation, so those aren't checked.", "levels_above_valence_band": {"(+1/−1)": {"VASP_eV": 1.07, "dft_eV": 1.09, "difference_as_percent_of_the_gap": 0.6}, "(−1/−2)": {"VASP_eV": 2.31, "dft_eV": 2.36, "difference_as_percent_of_the_gap": 1.0}, "(−2/−3)": {"VASP_eV": 2.66, "dft_eV": 2.65, "difference_as_percent_of_the_gap": -0.1}, "(−3/−5)": {"VASP_eV": 3.25, "dft_eV": 3.24, "difference_as_percent_of_the_gap": -0.1}}, "formation_energy_from_the_elements_in_mid_gap": {"VASP_eV": 3.49, "dft_eV": 3.42, "difference_as_percent": -2.2}, "search_by_charge": {"+1": "It found no state more than 0.05 eV lower.", "−1": "It found no state more than 0.05 eV lower.", "−2": "It found no state more than 0.05 eV lower.", "−3": "It found no state more than 0.05 eV lower.", "−5": "It found no state more than 0.05 eV lower."}}, "g0w0": {"method": "Our DFT code ran G₀W₀ from r²SCAN, without spin–orbit coupling, on the host's own cell, with a k-mesh of 3×3×2, and on the defect's closed shells, with the supercell's 48 sites and one k-point. A closed shell's quasiparticle gives the level with the atoms held, and our own code corrects that for the cell's size, taking its charge as a point. VASP's energy of the relaxation that follows is added where an electron leaves, and subtracted where one arrives. A level that takes several electrons at once is the mean of its steps. These levels weren't converged in the cell's size or checked against measurements, and a d or f level can depend strongly on the functional from which G₀W₀ starts.", "host's_gap_eV": 4.62, "levels": {"(+1/−1)": {"r²SCAN's_level_as_percent_of_HSE06's_gap": 26, "G₀W₀'s_level_above_its_valence_band_eV": 1.11, "as_percent_of_its_gap": 24, "steps": [{"from_charge": 1, "to_charge": 0, "G₀W₀'s_level_with_the_atoms_held_eV": 2.19, "r²SCAN's_relaxation_energy_eV": 0.79, "change_in_a_larger_supercell_eV": -0.06}, {"from_charge": -1, "to_charge": 0, "G₀W₀'s_level_with_the_atoms_held_eV": 0.64, "r²SCAN's_relaxation_energy_eV": 0.38, "change_in_a_larger_supercell_eV": -0.15}]}, "(−1/−2)": {"r²SCAN's_level_as_percent_of_HSE06's_gap": 56, "G₀W₀'s_level_above_its_valence_band_eV": 2.38, "as_percent_of_its_gap": 51, "steps": [{"from_charge": -1, "to_charge": -2, "G₀W₀'s_level_with_the_atoms_held_eV": 3.33, "r²SCAN's_relaxation_energy_eV": 1.03, "change_in_a_larger_supercell_eV": 0.08}]}, "(−2/−3)": {"r²SCAN's_level_as_percent_of_HSE06's_gap": 64, "G₀W₀'s_level_above_its_valence_band_eV": 2.69, "as_percent_of_its_gap": 58, "steps": [{"from_charge": -3, "to_charge": -2, "G₀W₀'s_level_with_the_atoms_held_eV": 1.65, "r²SCAN's_relaxation_energy_eV": 1.1, "change_in_a_larger_supercell_eV": -0.07}]}}}}, "HSE06": {"method": {"name": "HSE06 supercell at one k-point, with the atoms relaxed from where r²SCAN left them after a search in PBEsol, and also from where the other hybrid did, and from the structures that were supplied afterwards, and corrected for its size, with r²SCAN's changes of energy in a larger supercell of 96 atoms", "program": "Our DFT code, after the semilocal runs in VASP 6.6.1, with our own scripts for the search, the relaxations and the size correction", "known_error": "As it's run here, against 33 measured levels of 4d and 5d metals on a site (21 in Si or Ge), this method was 0.12 eV off on average, or 10% of the gap (32% at worst), and mostly too high, where guessing mid-gap is 26% off. Any that it didn't find in the gap (6) count as at its edge. That passed our mark. The tests of the method as it's run here weren't blind: the calculation, and our rules for which values count, were refined after results on those cases had been seen, though nothing was fitted to them."}, "values": {"host_band_gap_eV": 4.2, "stable_charges": [1, -1, -2, -3, -5], "further_charges_may_be_stable": true, "transition_levels": [{"charges": "+1/-1", "above_valence_band_eV": 1.0, "below_conduction_band_eV": 3.19}, {"charges": "-1/-2", "above_valence_band_eV": 2.15, "below_conduction_band_eV": 2.05}, {"charges": "-2/-3", "above_valence_band_eV": 2.49, "below_conduction_band_eV": 1.7}, {"charges": "-3/-5", "above_valence_band_eV": 3.19, "below_conduction_band_eV": 1.01}], "capture_of_a_carrier": {"charge_before": -2, "captures": "hole", "zero_phonon_line_eV": 2.15, "relaxation_energy_eV": 1.01, "mean_phonon_energy_meV": 56, "huang_rhys_factor": 17.9, "classical_barrier_to_nonradiative_capture_eV": 0.32, "emission_peak_if_radiative_eV": 1.14, "emission_width_at_300_K_eV": 0.63}}}, "DD-RSH-CAM": {"method": {"name": "DD-RSH-CAM supercell at one k-point, with the atoms relaxed from where r²SCAN left them after a search in PBEsol, and also from where the other hybrid did, and from the structures that were supplied afterwards, and corrected for its size, with r²SCAN's changes of energy in a larger supercell of 96 atoms", "program": "Our DFT code, after the semilocal runs in VASP 6.6.1, with our own scripts for the search, the relaxations and the size correction", "known_error": "As it's run here, against 31 measured levels of 4d and 5d metals on a site (21 in Si or Ge), this method was 0.17 eV off on average, or 13% of the gap (32% at worst), and mostly too high, where guessing mid-gap is 25% off. Any that it didn't find in the gap (6) count as at its edge. That passed our mark. It gave no value for 2 more. The tests of the method as it's run here weren't blind: the calculation, and our rules for which values count, were refined after results on those cases had been seen, though nothing was fitted to them."}, "values": {"host_band_gap_eV": 4.97, "stable_charges": [1, -1, -2, -3, -5], "further_charges_may_be_stable": true, "transition_levels": [{"charges": "+1/-1", "above_valence_band_eV": 1.51, "below_conduction_band_eV": 3.46}, {"charges": "-1/-2", "above_valence_band_eV": 2.29, "below_conduction_band_eV": 2.68}, {"charges": "-2/-3", "above_valence_band_eV": 2.75, "below_conduction_band_eV": 2.22}, {"charges": "-3/-5", "above_valence_band_eV": 3.6, "below_conduction_band_eV": 1.37}], "capture_of_a_carrier": {"charge_before": -1, "captures": "electron", "zero_phonon_line_eV": 2.68, "relaxation_energy_eV": 1.33, "mean_phonon_energy_meV": 67, "huang_rhys_factor": 19.8, "classical_barrier_to_nonradiative_capture_eV": 0.35, "emission_peak_if_radiative_eV": 1.35, "emission_width_at_300_K_eV": 0.76}}}}, "formation_energy_from_the_elements_in_mid_gap": {"about": "The guest comes from its element at 0 K, and any atom that it replaces returns to its own, so no compound limits their chemical potentials. The Fermi level is in the middle of HSE06's gap, and each method has its own lowest charge there. The elements have r²SCAN's structures and magnetic orders in each method, but for weak moments and moves worth under 0.05 eV, and any change that r²SCAN found in a larger supercell is added in each. Unless it's noted otherwise, the r²SCAN and rev-vdW-DF2 values are VASP's, shifted by our DFT code's difference from it on single points in r²SCAN. The HSE06 value comes from the same code and supercells as its levels, with no dispersion forces. The rev-vdW-DF2 value comes from single points in VASP on r²SCAN's structures and spins, at each charge within 0.5 eV of the lowest in r²SCAN. HSE06's and rev-vdW-DF2's formation energies haven't been checked against measurements.", "r²SCAN": {"program": "VASP, shifted towards our DFT code", "charge": -1, "energy_eV": 3.42}, "HSE06": {"program": "our DFT code", "charge": -1, "energy_eV": 3.53, "by_charge_with_fermi_level_at_valence_band_top_eV": {"+1": 3.62, "−1": 5.63, "−2": 7.78, "−3": 10.27, "−5": 16.64}}, "rev-vdW-DF2": {"program": "VASP, shifted towards our DFT code", "charge": -1, "energy_eV": 3.24}, "agreement": {"on_the_sign": "they agree", "spread_eV": 0.29, "spread_as_percent_of_the_mean_size": 9}}, "explaining_quantities": {"about": "These are for the first supercell, and the charges that came out stable, except those whose energy is only an estimate. Each functional relaxes from the last one's structure, and stops once it's predicted to gain under 8 meV more (16 in r²SCAN, after its first step), so distances may be a few hundredths of an Å off its own minimum, or still the last one's. One k-point can split bonds that should be equal, by as much as 6% for a soft centre in a narrow gap, and so a splitting of that size doesn't show a real distortion. A guest's move off its site may be false too. Orbitals are Kohn–Sham ones at the supercell's one k-point, which misses the band edges, and count from that functional's own valence-band top with no correction for the cell's charge, so they aren't transition levels. The nearest atoms needn't all be bonded.", "host_band_edges_on_r²SCAN's_structure_with_the_mean_potentials_aligned": {"r²SCAN": {"valence_band_top_eV": 0.0, "conduction_band_bottom_eV": 3.41}, "HSE06": {"valence_band_top_eV": -0.56, "conduction_band_bottom_eV": 3.61}}, "host_static_permittivity_in_r²SCAN_principal_values": [19.5, 19.5, 24.2], "r²SCAN": {"moments_and_shares": "within VASP's atomic spheres", "nearest_atoms_of_the_replaced_atom_Å": {"O": [1.88, 1.88, 2.12, 2.12]}, "by_charge": {"+1": {"nearest_atoms_Å": {"O": [2.0, 2.03, 2.03, 2.13]}, "guest_off_its_site_Å": 0.48, "largest_move_of_a_host_atom_Å": 0.96, "the_cell's_moment_μB": 0, "highest_filled_orbital": {"eV": 0.08, "percent_on_the_guest": 2}, "lowest_empty_orbital": {"eV": 1.18, "percent_on_the_guest": 24}}, "-1": {"nearest_atoms_Å": {"O": [2.02, 2.02, 2.04, 2.04]}, "guest_off_its_site_Å": 0.56, "largest_move_of_a_host_atom_Å": 0.56, "the_cell's_moment_μB": 0, "highest_filled_orbital": {"eV": 0.38, "percent_on_the_guest": 10}, "lowest_empty_orbital": {"eV": 1.92, "percent_on_the_guest": 44}}, "-2": {"nearest_atoms_Å": {"O": [2.07, 2.07, 2.22, 2.22]}, "guest_off_its_site_Å": 0.64, "largest_move_of_a_host_atom_Å": 0.57, "the_cell's_moment_μB": 1, "moment_on_the_guest_μB": 0.49, "highest_filled_orbital": {"eV": 1.14, "percent_on_the_guest": 45}, "lowest_empty_orbital": {"eV": 2.04, "percent_on_the_guest": 54}}, "-3": {"nearest_atoms_Å": {"O": [2.04, 2.04, 2.54, 2.57]}, "guest_off_its_site_Å": 0.98, "largest_move_of_a_host_atom_Å": 0.58, "the_cell's_moment_μB": 0, "highest_filled_orbital": {"eV": 1.25, "percent_on_the_guest": 57}, "lowest_empty_orbital": {"eV": 3.42, "percent_on_the_guest": 1}}, "-5": {"nearest_atoms_Å": {"O": [2.09, 2.78, 2.93], "Te": [2.54]}, "guest_off_its_site_Å": 1.49, "largest_move_of_a_host_atom_Å": 1.16, "the_cell's_moment_μB": 0, "highest_filled_orbital": {"eV": 0.74, "percent_on_the_guest": 24}, "lowest_empty_orbital": {"eV": 3.25, "percent_on_the_guest": 2}}}}, "HSE06": {"moments_and_shares": "Hirshfeld's and Voronoi's, in our DFT code", "nearest_atoms_of_the_replaced_atom_Å": {"O": [1.87, 1.87, 2.11, 2.11]}, "by_charge": {"+1": {"nearest_atoms_Å": {"O": [1.96, 1.99, 2.0, 2.1]}, "guest_off_its_site_Å": 0.51, "largest_move_of_a_host_atom_Å": 0.97, "the_cell's_moment_μB": 0, "highest_filled_orbital": {"eV": 0.01, "percent_on_the_guest": 1}, "lowest_empty_orbital": {"eV": 2.18, "percent_on_the_guest": 26}}, "-1": {"nearest_atoms_Å": {"O": [1.99, 1.99, 2.01, 2.01]}, "guest_off_its_site_Å": 0.56, "largest_move_of_a_host_atom_Å": 0.54, "the_cell's_moment_μB": 0, "highest_filled_orbital": {"eV": 0.31, "percent_on_the_guest": 6}, "lowest_empty_orbital": {"eV": 2.89, "percent_on_the_guest": 36}}, "-2": {"nearest_atoms_Å": {"O": [2.06, 2.06, 2.21, 2.21]}, "guest_off_its_site_Å": 0.59, "largest_move_of_a_host_atom_Å": 0.55, "the_cell's_moment_μB": 1, "moment_on_the_guest_μB": 0.54, "highest_filled_orbital": {"eV": 0.93, "percent_on_the_guest": 34}, "lowest_empty_orbital": {"eV": 2.98, "percent_on_the_guest": 48}}, "-3": {"nearest_atoms_Å": {"O": [2.03, 2.03, 2.56, 2.58]}, "guest_off_its_site_Å": 0.95, "largest_move_of_a_host_atom_Å": 0.58, "the_cell's_moment_μB": 0, "highest_filled_orbital": {"eV": 1.12, "percent_on_the_guest": 49}, "lowest_empty_orbital": {"eV": 4.24, "percent_on_the_guest": 1}}, "-5": {"nearest_atoms_Å": {"O": [2.07, 2.82, 2.94], "Te": [2.53]}, "guest_off_its_site_Å": 1.46, "largest_move_of_a_host_atom_Å": 1.16, "the_cell's_moment_μB": 0, "highest_filled_orbital": {"eV": 0.7, "percent_on_the_guest": 25}, "lowest_empty_orbital": {"eV": 4.07, "percent_on_the_guest": 2}}}}, "DD-RSH-CAM": {"moments_and_shares": "Hirshfeld's and Voronoi's, in our DFT code", "nearest_atoms_of_the_replaced_atom_Å": {"O": [1.85, 1.85, 2.09, 2.09]}, "by_charge": {"+1": {"nearest_atoms_Å": {"O": [1.94, 1.98, 1.99, 2.07]}, "guest_off_its_site_Å": 0.49, "largest_move_of_a_host_atom_Å": 1.03, "the_cell's_moment_μB": 0, "highest_filled_orbital": {"eV": -0.04, "percent_on_the_guest": 1}, "lowest_empty_orbital": {"eV": 3.02, "percent_on_the_guest": 29}}, "-1": {"nearest_atoms_Å": {"O": [1.98, 1.98, 1.99, 1.99]}, "guest_off_its_site_Å": 0.55, "largest_move_of_a_host_atom_Å": 0.54, "the_cell's_moment_μB": 0, "highest_filled_orbital": {"eV": 0.18, "percent_on_the_guest": 4}, "lowest_empty_orbital": {"eV": 3.6, "percent_on_the_guest": 37}}, "-2": {"nearest_atoms_Å": {"O": [2.06, 2.06, 2.21, 2.21]}, "guest_off_its_site_Å": 0.56, "largest_move_of_a_host_atom_Å": 0.57, "the_cell's_moment_μB": 1, "moment_on_the_guest_μB": 0.57, "highest_filled_orbital": {"eV": 0.5, "percent_on_the_guest": 26}, "lowest_empty_orbital": {"eV": 3.81, "percent_on_the_guest": 50}}, "-3": {"nearest_atoms_Å": {"O": [2.03, 2.03, 2.58, 2.6]}, "guest_off_its_site_Å": 0.9, "largest_move_of_a_host_atom_Å": 0.59, "the_cell's_moment_μB": 0, "highest_filled_orbital": {"eV": 0.88, "percent_on_the_guest": 47}, "lowest_empty_orbital": {"eV": 5.0, "percent_on_the_guest": 0}}, "-5": {"nearest_atoms_Å": {"O": [2.08, 2.9, 3.0], "Te": [2.52]}, "guest_off_its_site_Å": 1.41, "largest_move_of_a_host_atom_Å": 1.16, "the_cell's_moment_μB": 0, "highest_filled_orbital": {"eV": 0.68, "percent_on_the_guest": 22}, "lowest_empty_orbital": {"eV": 4.85, "percent_on_the_guest": 2}}}}}, "structure": {"host": {"relaxed_in": "r²SCAN", "relaxed_by": "our DFT code", "cell": {"a": 4.844, "c": 7.703}, "sites": [["Te", "4a", 0.0299, 0.0299, 0], ["O", "8b", 0.1388, 0.2619, 0.1841]], "starting_structure": "a measured one from the Crystallography Open Database"}, "defect_in_r²SCAN": {"supercell_vectors_Å": [[-9.689, 0.0, 0.0], [0.0, -9.689, 0.0], [-4.844, -4.844, 7.703]], "the_16_nearest_atoms_from_the_guest_by_charge_Å": {"+1": [["O", 0.15, 0.58, 1.9], ["O", -1.46, 1.38, -0.25], ["O", 1.34, -1.46, 0.43], ["O", 0.4, -0.02, -2.09], ["O", -1.2, -2.1, -2.2], ["O", -1.86, -1.08, 2.58], ["O", 3.15, 1.2, -0.52], ["Te", 1.75, 1.99, 2.18], ["O", 1.2, 3.14, 0.81], ["Te", 2.22, 1.96, -1.97], ["Te", -0.71, -0.82, -3.41], ["Te", -2.6, 1.79, -1.7], ["Te", 1.73, -2.59, 1.93], ["O", -2.07, 0.59, -3.12], ["Te", -0.62, -0.5, 3.83], ["O", -1.08, 3.08, -2.3]], "-1": [["O", 0.6, -0.03, -1.93], ["O", -0.03, 0.6, 1.93], ["O", -1.52, 1.3, -0.4], ["O", 1.3, -1.52, 0.41], ["O", 3.01, 0.99, -0.65], ["O", 0.99, 3.01, 0.65], ["Te", 1.63, 1.93, 2.06], ["Te", 1.93, 1.64, -2.06], ["O", -1.23, -1.92, -2.52], ["O", -1.92, -1.23, 2.52], ["Te", -2.69, 1.71, -1.85], ["Te", 1.71, -2.69, 1.85], ["Te", -0.68, -0.72, -3.86], ["Te", -0.72, -0.68, 3.86], ["O", -2.25, 0.61, -3.29], ["O", 0.61, -2.25, 3.29]], "-2": [["O", 0.67, -0.08, -1.95], ["O", -0.08, 0.67, 1.95], ["O", -1.78, 1.25, -0.43], ["O", 1.25, -1.78, 0.44], ["Te", 1.53, 1.84, 2.06], ["Te", 1.85, 1.53, -2.06], ["O", 2.97, 0.95, -0.64], ["O", 0.95, 2.97, 0.64], ["O", -1.26, -1.98, -2.53], ["O", -1.98, -1.26, 2.53], ["Te", -2.87, 1.68, -1.89], ["Te", 1.68, -2.87, 1.89], ["Te", -0.75, -0.76, -3.88], ["Te", -0.76, -0.75, 3.88], ["O", -1.25, 2.97, -2.44], ["O", 2.97, -1.25, 2.45]], "-3": [["O", 0.64, -0.36, -1.9], ["O", -0.35, 0.63, 1.91], ["O", 1.05, -2.29, 0.4], ["O", -2.32, 1.06, -0.34], ["Te", 1.66, 1.3, -2.05], ["Te", 1.31, 1.64, 2.07], ["O", 2.93, 0.84, -0.7], ["O", 0.87, 2.92, 0.73], ["O", -1.42, -2.27, -2.49], ["O", -2.23, -1.45, 2.51], ["O", -1.53, 2.71, -2.41], ["O", 2.75, -1.54, 2.45], ["Te", -3.23, 1.42, -1.9], ["Te", 1.44, -3.24, 1.92], ["Te", -0.89, -1.05, -3.84], ["O", -2.55, 0.24, -3.2]], "-5": [["O", 2.05, -0.18, 0.38], ["Te", -2.28, 0.95, -0.6], ["O", -2.05, 1.19, 1.47], ["O", -1.13, -2.35, -1.35], ["Te", -0.48, -1.16, -2.7], ["Te", 2.63, 1.38, -0.57], ["O", 0.26, 0.26, 3.06], ["O", -0.86, 2.82, -1.09], ["O", 1.4, -2.29, 1.67], ["O", -2.17, 0.04, -2.41], ["O", 1.25, 2.58, 1.79], ["O", -3.58, -0.6, -0.15], ["O", 2.97, 0.39, -2.17], ["O", 0.86, 2.23, -3.01], ["Te", 1.75, 1.36, 3.16], ["O", 0.89, -2.65, -2.93]]}}}, "notes": {"on all the methods": ["Charges from +1 to −5 were calculated, in a supercell of 48 atoms whose images lie 9.7 Å apart. There, at one mean-value k-point, away from Γ, VASP relaxed 88 defect structures with PBEsol, and then, with r²SCAN, the best at each charge that the defect held. A relaxation stops, often at its first step in the second functional, once it is predicted to gain under 4 meV more in the first or 8 meV in the second (16 after its first step), and that gain is counted. One that runs out of steps may have up to 50 meV left. The size correction (after Kumagai and Oba) uses a static permittivity of 19 to 24 by axis. Of the structures in PBEsol, 48 began from random distortions, at charges of +1, 0, −1, −2, −3 and −4, and two of these came to no usable end. Where PBEsol left other forms near the best there, the lowest few were relaxed in r²SCAN too. Last, four in PBEsol began from the best structure of a nearby charge. That stage, with its finds carried to nearby charges, lowered the first supercell's own state by 0.12 eV at −3, 0.72 eV at −4 and 1.14 eV at −5. Since the first supercell's size can decide between close structures, one more of them, at a charge of −3, was relaxed in r²SCAN in a larger one too. For the charge −3 such a structure lies 0.11 eV (3% of HSE06's gap) below the earlier choice there, and 0.04 eV above it in the first supercell. It takes that one's place in both cells. Unless it was supplied later, a structure that was replaced didn't go on to the hybrids, in which it could be the lower. After all that, one more structure was supplied, since other runs of ours suggested a lower state or a further stable charge. At −5 there was one from an earlier pass of this study, which only a hybrid had reached. That one was relaxed in r²SCAN in the first supercell and, if it was sound there, in the larger one, which decides. That lowered r²SCAN's own state by 0.92 eV at −5. No such find was supplied at other charges, whose changes in the larger supercell stay as they were.", "Only the nearest neighbours are listed, so longer bonds may be left out.", "Every value leaves out spin–orbit coupling, which in r²SCAN narrows the host's gap by 0.09 eV (3%). It is strong in the 5d shell of Au, so any level or spin that involves that shell is less sure.", "The host was relaxed with its symmetry kept. On a coarser k-mesh that both codes took, VASP's gap with the supercell's PAW files differs from our DFT code's in HSE06 by +0.014 eV (+0.3%), and in DD-RSH-CAM by −0.061 eV (−1.2%). The conduction-band bottom is set by our DFT code's gap, so depths below it from VASP's cells would change by as much against VASP's own.", "DD-RSH-CAM's share of exact exchange comes from the electronic permittivity in r²SCAN, and wasn't made self-consistent. Fitted to the screening in the random-phase approximation on r²SCAN's bands, its inverse range is 1.34 Å⁻¹.", "The search can still miss a lower structure. In 91 settled defects of a random sample, twelve further random starting structures at each charge that they held lowered the least energy at some Fermi level by over 0.1 eV in 11, in r²SCAN's first supercell. The median of those falls was 0.4 eV (17% of the gap), and the largest 1.9 eV. Counting unstable charges too, 27 of 424 states fell by over 0.1 eV. This record's values include no such further random structures.", "At a charge of −3, the search's last stage replaced its earlier state, for a gain of under 0.5 eV. That earlier state could still be the lower in a larger supercell or a hybrid.", "To scale any error here, 0.1 eV is 2.4% of this crystal's gap in HSE06. The tests and other runs of ours that the methods' notes cite mostly used earlier builds of the programs."], "on r²SCAN": ["Aligned by the mean electrostatic potential, HSE06's valence-band top lies 0.56 eV below r²SCAN's, and its conduction-band bottom 0.20 eV above r²SCAN's, whose gap is 3.41 eV with the supercell's settings. Unless it is said below, a deep level stays put while those edges move, so its depth changes by that edge's shift.", "With r²SCAN, VASP also relaxed the states that are stable or nearly so in a larger supercell, of 96 atoms whose images lie 12.4 Å apart, and corrected them likewise. That changed their energies by +0.10 eV at +1, +0.05 eV at 0, −0.10 eV at −1, −0.02 eV at −2, −0.09 eV at −3, 0.00 eV at −4 and −0.42 eV at −5. The results include those changes, while the structures and the relaxation that follows a capture are the first cell's. Any other charge takes the change of the nearest one that was repeated, or of that one's earlier structure where the larger cell chose another. Counting from the valence-band top, and with the structures that the larger cell chose, the first cell alone gave (+1/−1) at 1.17 eV; (−1/−2) at 2.24 eV; (−2/−3) at 2.72 eV; (−3/−5) at 3.41 eV. A still larger cell might move (+1/−1), (−3/−5) and the formation energy by up to as much again, either way.", "The level (+1/−1) takes more than one electron at once, but there the charge 0 lies 0.10 eV higher, so near that a negative U isn't shown. The level (−3/−5) takes more than one electron at once (negative U), and there the charge −4 lies 0.65 eV higher.", "At a charge of −1, it has 4 O at 2.03 Å, where Te had 4 O at 1.88 to 2.13 Å, and lies 0.6 Å off the site. At a charge of −2, with one unpaired electron and 53% of the atoms' spin on one Au, it has 4 O at 2.07 to 2.22 Å, where Te had 4 O at 1.88 to 2.13 Å, and lies 0.6 Å off the site. At a charge of +1, it has 4 O at 2.00 to 2.13 Å, where Te had 4 O at 1.88 to 2.13 Å, and lies 0.5 Å off the site, and one O atom has moved 1.0 Å off its site. At a charge of −3, it has 2 O at 2.04 Å, where Te had 4 O at 1.88 to 2.13 Å (of which 2 O are now 2.54 to 2.57 Å away), and lies 1.0 Å off the site. At a charge of −5, it has 1 O at 2.09 Å and 1 Te at 2.54 Å, where Te had 4 O at 1.88 to 2.13 Å (of which 3 O are now 2.78 to 3.16 Å away), and lies 1.5 Å off the site, and 2 O atoms have moved 1.0 to 1.2 Å off their sites.", "Of that relaxation, 0.26 eV is the correction for the cell's size, mostly for the ions' polarisation beyond it. The motion and its forces are only those within the cell. By the forces that set off that motion, the phonons' mean energy is 50 meV, and so the Huang–Rhys factor is 16. That makes the band 0.46 eV wide at half its height in the cold, and 0.54 eV at 300 K. The two states' parabolas cross 0.74 eV up, which is the classical barrier to capture without light. Any error in HSE06's gap passes into these energies. Stiff modes rule the phonons' mean energy, so the Huang–Rhys factor is a lower bound. This isn't the light of a transition within Au's own d or f shells, which wasn't calculated. The hole is taken from its band's edge, though by this method it first traps itself in this crystal, by 0.35 eV, which would lower the zero-phonon line by as much. In our tests of an earlier version of this method in GaN, emission peaks were 0.15 to 0.9 eV too low, or 4 to 26% of its gap.", "Where Au has a partly filled d or f shell, its levels are less sure, since r²SCAN misplaces such a shell. At a charge of −5 the correction for the cell's size is 2.1 eV. It takes the charge as a point, and hasn't been tested here at so high a charge, so what rests on that state is less sure than usual. The study stops at a charge of −5, though the defect may have room for more electrons. So a level may be missing, and the formation energy too high where the Fermi level is high.", "O₂ is taken as no richer than at 1000 K and 1 bar, and all else is at 0 K. With the Fermi level less than 1.00 eV below the conduction-band bottom its energy is below zero, so it would form until it had pushed the Fermi level back.", "The size correction reaches 2.1 eV in the first supercell, so the energy at a charge of −5 is less sure. HSE06 often makes so wide a gap too narrow, by a few tenths of an eV or, in the widest, by over 2 eV, so levels may lie further from one edge or both than is given, and one just inside the true gap may be missed. The edges' error also passes into the formation energies of charged states, and of those with a shallow or localised carrier.", "The chemical potentials rest on energies at 0 K in r²SCAN, by our DFT code, of the elements, the host and any competing phases, each relaxed within its symmetry and searched for lower magnetic states in small cells. Those phases were picked from lists of known and predicted crystals by earlier calculations and learned potentials' estimates, so one may have been missed. Unmeasured cells that seem to be only the host with a little of the guest weren't counted."], "on HSE06": ["Our DFT code then relaxed the perfect cell and ten of the defect's structures in HSE06, on the same lattice. The perfect cell's atoms moved by up to 0.02 Å, which gained 0.09 eV, and the defect's structures were given the same moves beforehand. The valence-band top and the gap of 4.20 eV are HSE06's by our DFT code for the crystal's own cell, whose atoms were relaxed likewise, but on a k-mesh and with its symmetry kept. That widened the gap by 0.03 eV.", "At each structure's end our DFT code searched for a lower electronic state, with the net spin free. The atoms were held in that search, so it can miss a state that is lower only once they have moved. For the states that count it found none more than 0.03 eV lower.", "At a charge of 0 the defect was also relaxed from the structure and spin that it has in DD-RSH-CAM, which gave no clearly lower state that it holds tightly. At a charge of −5 the defect was also relaxed from the structure and spin that it has in DD-RSH-CAM, which gave the state that counts, whose gain on relaxing is from there. Last, this hybrid relaxed the defect straight from each supplied structure. At −5 that gave no clearly lower state that is counted.", "With r²SCAN, VASP also relaxed the states that are stable or nearly so in a larger supercell, of 96 atoms whose images lie 12.4 Å apart, and corrected them likewise. That changed their energies by +0.10 eV at +1, +0.05 eV at 0, −0.10 eV at −1, −0.02 eV at −2, −0.09 eV at −3, 0.00 eV at −4 and −0.42 eV at −5. HSE06 wasn't run in that cell, and its energies at those charges are given the same changes. A still larger cell might move a level by up to as much again, either way. Any other charge takes the change of the nearest one that was repeated, or of that one's earlier structure where the larger cell chose another.", "As the Fermi level rises through the gap, the defect's charge goes from +1 to −1, then −2, then −3, then −5. (+1/−1) lies 1.00 eV above the valence-band top and 3.19 eV below the conduction-band bottom. It takes more than one electron at once (negative U), and there the charge 0 lies 0.27 eV higher. (−1/−2) lies 2.15 eV above the valence-band top and 2.05 eV below the conduction-band bottom. (−2/−3) lies 2.49 eV above the valence-band top and 1.70 eV below the conduction-band bottom. (−3/−5) lies 3.19 eV above the valence-band top and 1.01 eV below the conduction-band bottom. It takes more than one electron at once (negative U), and there the charge −4 lies 0.86 eV higher.", "At a charge of −1, it has 4 O at 2.00 Å, where Te had 4 O at 1.87 to 2.12 Å, and lies 0.6 Å off the site. At a charge of −2, with one unpaired electron and 54% of the atoms' spin on one Au, it has 4 O at 2.06 to 2.21 Å, where Te had 4 O at 1.87 to 2.12 Å, and lies 0.6 Å off the site. At a charge of +1, it has 4 O at 1.96 to 2.10 Å, where Te had 4 O at 1.87 to 2.12 Å, and lies 0.5 Å off the site, and one O atom has moved 1.0 Å off its site. At a charge of −3, it has 2 O at 2.03 Å, where Te had 4 O at 1.87 to 2.12 Å (of which 2 O are now 2.57 Å away), and lies 0.9 Å off the site. At a charge of −5, it has 1 O at 2.07 Å and 1 Te at 2.53 Å, where Te had 4 O at 1.87 to 2.12 Å (of which 3 O are now 2.82 to 3.15 Å away), and lies 1.5 Å off the site, and 3 O atoms have moved 0.9 to 1.2 Å off their sites.", "The defect's own relaxation in HSE06 gained 0.13 eV at +1, 0.11 eV at 0, 0.03 eV at −1, 0.03 eV at −2, 0.03 eV at −3, 0.04 eV at −4 and 0.11 eV at −5.", "At a charge of −2 the defect can capture a hole from the valence-band top, which frees 2.15 eV. The atoms then move, by 3.3 amu^½ Å in mass-weighted distance, and give 1.01 eV to phonons, so the emission peaks at 1.14 eV. Of that relaxation, 0.29 eV is the correction for the cell's size, mostly for the ions' polarisation beyond it. The motion and its forces are only those within the cell. By the forces that set off that motion, the phonons' mean energy is 56 meV, and so the Huang–Rhys factor is 18. That makes the band 0.56 eV wide at half its height in the cold, and 0.63 eV at 300 K. The two states' parabolas cross 0.32 eV up, which is the classical barrier to capture without light. Any error in HSE06's gap passes into these energies. Stiff modes rule the phonons' mean energy, so the Huang–Rhys factor is a lower bound. This isn't the light of a transition within Au's own d or f shells, which wasn't calculated. This hybrid's light, as it's calculated here, wasn't checked against measurement.", "Where Au has a partly filled d or f shell, its levels are less sure, since its starting structures and spins come mostly from semilocal functionals, and a hybrid too can misplace such a shell. At a charge of −5 the correction for the cell's size is 1.3 eV. It takes the charge as a point, and hasn't been tested here at so high a charge, so what rests on that state is less sure than usual. The study stops at a charge of −5, though the defect may have room for more electrons. So a level may be missing where the Fermi level is high.", "HSE06 often makes so wide a gap too narrow, by a few tenths of an eV or, in the widest, by over 2 eV, so levels may lie further from one edge or both than is given, and one just inside the true gap may be missed."], "on DD-RSH-CAM": ["Our DFT code then relaxed the perfect cell and ten of the defect's structures in DD-RSH-CAM, on the same lattice. The perfect cell's atoms moved by up to 0.05 Å, which gained 0.74 eV, and the defect's structures were given the same moves beforehand. The valence-band top and the gap of 4.97 eV are DD-RSH-CAM's by our DFT code for the crystal's own cell, whose atoms were relaxed likewise, but on a k-mesh and with its symmetry kept. That widened the gap by 0.08 eV. DD-RSH-CAM's share of exact exchange falls from 100% at short range to 20% at long range, which is the inverse of the crystal's electronic permittivity, and is half way between at 0.4 Å.", "At each structure's end our DFT code searched for a lower electronic state, with the net spin free. The atoms were held in that search, so it can miss a state that is lower only once they have moved. For the states that count it found none more than 0.03 eV lower.", "At a charge of 0 the defect was also relaxed from the structure and spin that it has in HSE06, which gave no clearly lower state that it holds tightly. At a charge of −5 the defect was also relaxed from the structure and spin that it has in HSE06, which gave the state that counts, whose gain on relaxing is from there. Last, this hybrid relaxed the defect straight from each supplied structure. At −5 that gave no clearly lower state that is counted.", "With r²SCAN, VASP also relaxed the states that are stable or nearly so in a larger supercell, of 96 atoms whose images lie 12.4 Å apart, and corrected them likewise. That changed their energies by +0.10 eV at +1, +0.05 eV at 0, −0.10 eV at −1, −0.02 eV at −2, −0.09 eV at −3, 0.00 eV at −4 and −0.42 eV at −5. DD-RSH-CAM wasn't run in that cell, and its energies at those charges are given the same changes. A still larger cell might move a level by up to as much again, either way. Any other charge takes the change of the nearest one that was repeated, or of that one's earlier structure where the larger cell chose another.", "As the Fermi level rises through the gap, the defect's charge goes from +1 to −1, then −2, then −3, then −5. (+1/−1) lies 1.51 eV above the valence-band top and 3.46 eV below the conduction-band bottom. It takes more than one electron at once (negative U), and there the charge 0 lies 0.31 eV higher. (−1/−2) lies 2.29 eV above the valence-band top and 2.68 eV below the conduction-band bottom. (−2/−3) lies 2.75 eV above the valence-band top and 2.22 eV below the conduction-band bottom. (−3/−5) lies 3.60 eV above the valence-band top and 1.37 eV below the conduction-band bottom. It takes more than one electron at once (negative U), and there the charge −4 lies 0.97 eV higher.", "That puts (+1/−1) 3.10 eV, (−1/−2) 1.85 eV, (−2/−3) 1.51 eV and (−3/−5) 0.92 eV below HSE06's conduction-band bottom.", "At a charge of −1, it has 4 O at 1.99 Å, where Te had 4 O at 1.85 to 2.10 Å, and lies 0.6 Å off the site. At a charge of −2, with one unpaired electron and 57% of the atoms' spin on one Au, it has 4 O at 2.06 to 2.21 Å, where Te had 4 O at 1.85 to 2.10 Å, and lies 0.6 Å off the site. At a charge of +1, it has 4 O at 1.94 to 2.07 Å, where Te had 4 O at 1.85 to 2.10 Å, and lies 0.5 Å off the site, and one O atom has moved 1.0 Å off its site. At a charge of −3, it has 2 O at 2.03 Å, where Te had 4 O at 1.85 to 2.10 Å (of which 2 O are now 2.59 Å away), and lies 0.9 Å off the site. At a charge of −5, it has 1 O at 2.08 Å and 1 Te at 2.52 Å, where Te had 4 O at 1.85 to 2.10 Å (of which 3 O are now 2.90 to 3.17 Å away), and lies 1.4 Å off the site, and 3 O atoms have moved 0.9 to 1.2 Å off their sites.", "The defect's own relaxation in DD-RSH-CAM gained 0.37 eV at +1, 0.30 eV at 0, 0.08 eV at −1, 0.07 eV at −2, 0.08 eV at −3, 0.15 eV at −4 and 0.84 eV at −5.", "At a charge of −1 the defect can capture an electron from the conduction-band bottom, which frees 2.68 eV. The atoms then move, by 3.6 amu^½ Å in mass-weighted distance, and give 1.33 eV to phonons, so the emission peaks at 1.35 eV. Of that relaxation, 0.37 eV is the correction for the cell's size, mostly for the ions' polarisation beyond it. The motion and its forces are only those within the cell. By the forces that set off that motion, the phonons' mean energy is 67 meV, and so the Huang–Rhys factor is 20. That makes the band 0.70 eV wide at half its height in the cold, and 0.76 eV at 300 K. The two states' parabolas cross 0.35 eV up, which is the classical barrier to capture without light. Any error in DD-RSH-CAM's gap passes into these energies. Stiff modes rule the phonons' mean energy, so the Huang–Rhys factor is a lower bound. This isn't the light of a transition within Au's own d or f shells, which wasn't calculated. This hybrid's light, as it's calculated here, wasn't checked against measurement.", "Where Au has a partly filled d or f shell, its levels are less sure, since its starting structures and spins come mostly from semilocal functionals, and a hybrid too can misplace such a shell. At a charge of −5 the correction for the cell's size is 1.2 eV. It takes the charge as a point, and hasn't been tested here at so high a charge, so what rests on that state is less sure than usual. The study stops at a charge of −5, though the defect may have room for more electrons. So a level may be missing where the Fermi level is high.", "In our tests on oxides of Zn, Cd or main-group metals, DD-RSH-CAM's gap was usually wider than the measured one, in nine of them by 0.7 eV on average. So this gap may be too wide, and levels may lie nearer one edge or both than is given."]}, "run_times": ["HSE06 single point, with a search for lower states, in our DFT code, 2 runs (48 atoms): 151 to 165 s each on 8 vCPUs (AMD EPYC, Intel Xeon).", "HSE06 relaxation, with a search for lower states, in our DFT code, 12 runs (48 atoms): 140 to 1,896 s each on 8 vCPUs (AMD EPYC, Intel Xeon).", "HSE06 band edges of the host in our DFT code (12 atoms): 13 s on 16 vCPUs (AMD EPYC).", "HSE06 relaxation of the host's own cell in our DFT code (12 atoms): 64 s on 8 vCPUs (Intel Xeon).", "HSE06 band edges of the host in our DFT code (12 atoms): 73 s on 8 vCPUs (Intel Xeon).", "DD-RSH-CAM single point, with a search for lower states, in our DFT code, 2 runs (48 atoms): 201 to 280 s each on 8 vCPUs (AMD EPYC).", "DD-RSH-CAM relaxation, with a search for lower states, in our DFT code, 13 runs (48 atoms): 189 to 3,788 s each on 8 vCPUs (AMD EPYC, Intel Xeon).", "DD-RSH-CAM band edges of the host in our DFT code (12 atoms): 32 s on 16 vCPUs (AMD EPYC).", "DD-RSH-CAM relaxation of the host's own cell in our DFT code (12 atoms): 380 s on 8 vCPUs (Intel Xeon).", "DD-RSH-CAM band edges of the host in our DFT code (12 atoms): 66 s on 8 vCPUs (AMD EPYC).", "HSE06 single point of a reference in our DFT code, 2 runs (1 to 3 atoms): 15 to 43 s each on 8 vCPUs (AMD EPYC).", "r²SCAN single point, with a search for lower states, in our DFT code, 6 runs (48 atoms): 29 to 62 s each on 8 vCPUs (AMD EPYC, Intel Xeon).", "r²SCAN single point of a reference in our DFT code, 2 runs (1 to 3 atoms): 7 to 10 s each on 8 vCPUs (AMD EPYC, Intel Xeon).", "G₀W₀ of the host in our DFT code (12 atoms): 9 s on 16 vCPUs (AMD EPYC).", "G₀W₀ of a doped supercell in our DFT code, 3 runs (48 atoms): 30 to 150 s each on 16 vCPUs (AMD EPYC, Intel Xeon)."]}